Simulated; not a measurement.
{"property": "capture of carriers at a defect's level", "host": "4H-SiC", "formula": "SiC", "space_group": "P6_3mc", "defect": "an interstitial Ir", "symbol": "Ir_i", "level": "(+3/+2)", "series": ["Capture at the levels of Ir_i in 4H-SiC", "Capture at the (+3/+2) level of Ir_i in 4H-SiC, alone and with a neighbouring defect", "Capture at the (+3/+2) level of interstitials in 4H-SiC", "Capture at the (+3/+2) level of interstitial Ir, in several hosts"], "method": "Every value is calculated by DFT, and not measured, in our plane-wave PAW DFT code. Each is under its method's name: the screened hybrid HSE06; DD-r²SCAN, which is r²SCAN with a share of 1/ε∞ = 0.151 of unscreened exact exchange; the middle-range hybrid HISS; or plain r²SCAN, whose gap is too narrow. The cell has 160 sites, on r²SCAN's lattice, with a shifted 2×2×2 k-mesh and smooth cutoffs centred on 390 eV (HSE06 and HISS) and 570 eV (DD-r²SCAN and r²SCAN). Each charge's start came from a search of many sites, shapes and spins in r²SCAN and HSE06. HSE06 relaxed those starts. To find two states that a downhill path joins, one charge's structure is then given the other charge and relaxed. Each method relaxed both states at those spins, and followed each along the line through the minima, with closed shells kept unpolarised. Lower electronic states were searched for at both minima's structures, and not at the other points. The points take a looser SCF tolerance than the default, which moved a test's energy by under 0.2 meV. Where the carrier leaves its orbital on the defect, the difference of the two curves is extended as a straight line. Levels have Kumagai and Oba's correction (Phys. Rev. B 89, 195205), and count from that method's own band edges. The ions beyond the cell are added, as a second vibration that a point charge displaces, to the relaxation energies, Huang–Rhys factors, light, barriers and cross-sections. Cross-sections follow Alkauskas, Yan and Van de Walle (Phys. Rev. B 90, 075202), on each method's anharmonic curves. All take HSE06's electron–phonon coupling with the bands within 26 meV of the edge, uncorrected for the cell's charge, and a point charge's Sommerfeld factor at HSE06's harmonic mean mass. That analysis is by our own code. There is no spin–orbit coupling, dispersion term, vibrational entropy or narrowing of the gap by vibrations.", "lab_check": {"result": "This kind missed most of the marks that were set before it was compared with measurements. Only its levels passed. The figures are HSE06's, mostly for Si, Ge and GaN, and no gate oxide or silicon nitride was checked.", "levels": "Passed in HSE06 and DD-r²SCAN, and missed in the other two. 55 of 57 were found, and missed by 0.13 eV on average (10% of the gap), and by up to 0.67. DD-r²SCAN's missed by 0.13, HISS's by 0.18 and r²SCAN's by 0.28. Differences within a host missed by 0.14 eV, which is 90% of their mean size, though those over 0.2 eV had the right sign in 93% of pairs. The only three in oxides (Ga₂O₃ and ZnO) were all about 0.4 eV too shallow (34 to 71% of their depth). HSE06's gaps of GaN and AlN are 8% too narrow, and the other hybrids' 5 to 16% too wide. Oxides' gaps may be further off.", "relaxation_energies": "Missed. 20 were too large by 0.17 eV on average (53% of the measured mean), as an offset and not a factor, and the other hybrids' were larger still. In GaN about 0.07 eV of that comes from how the measured ones are defined. Changes within a host were good to 28%, and those over 0.1 eV had the right sign in 96% of pairs. Ten phonon energies were 37% too low, largely as they leave out the ions beyond the cell.", "light": "Missed. All 16 energies were too low, by 0.45 eV on average (17%; DD-r²SCAN's missed by 12% and HISS's by 11%) and by up to 1.3 in ZnO, though changes over 0.2 eV within a host all had the right sign. Ten widths in GaN were within 11% on average, but their order was unreliable.", "cross_sections": "Missed badly. 30 of 44 got a value. The 16 that release under three times their relaxation energy were off by a median factor of 10, and by up to 10⁵. The other 14 were off by a median factor of about 6,000, and by up to 10¹⁰ or more, nearly all too low, as were all 7 at attractive centres.", "barriers": "Missed. The cross-sections' own had a value for only 11, which missed by 0.02 eV on average, or as much as their size. Of the 16 classical barriers on the curves, 8 were under 0.1 eV, and the rest were 0.12 to 2.3 eV. So a high barrier or a small cross-section here doesn't show that the real capture is slow."}, "known_error": "A random sample, of 69 levels of 25 defects, was repeated in HSE06 in a cell about twice as large, at one k-point. In gaps over 2 eV the levels moved by 0.3% of the gap on average, the relaxation energies by 1.5% of their mean and the barriers by 5% of theirs. In narrower gaps those were 1.3%, 7% and 27%, the last mostly in a few cases. Cross-sections typically moved under twofold, but at worst by over 10⁵ (in Ge). By the later, fuller set of those repeats, about one in nine distances between the minima, and one in seven Huang–Rhys factors, moved by 10% or more. Searching 26 crossings in all coordinates changed their barriers by about 20% of their mean, and lowered 5 by over 0.1 eV. In a small cell, VASP's HSE06 repeated 172 sums of the two relaxation energies to 0.3% of their mean in the wider gaps, and to 0.5% in the narrower. In one more it ended in another electronic state, and was 55% higher. A barrier that rests on an extended curve is rough. Searching 47 defects again, with three times the random moves, found a state that was over 0.1 eV lower at 5 of their 154 stable charges (3%), all in oxides.", "definitions": "Q is the mass-weighted distance along the straight line from the higher charge's minimum (x = 0) to the lower's (x = 1). A charge's relaxation energy is its energy at the other's structure above its own minimum. Its phonon energy is from the cell's curvature along Q about that minimum, and its Huang–Rhys factor counts the phonons in its relaxation. A barrier on the curves is the least classical energy at which the two states meet, with the carrier at its band's edge. Tunnelling or a crossing off the line can make a real activation energy far lower, and a repulsive centre's field adds to it. Marcus's is (released − λ)²/4λ, for the mean relaxation energy λ, where the two are within twofold. A capture is inverted if it releases more than the final charge's relaxation energy. Light's energies are vertical ones, between the level and that band's edge. They're given where they lie in the gap and both charges keep the carrier on the defect, and don't show that it glows. A width is at half height, for a Gaussian. It takes one vibration along the line for all those in the cell, and so is narrower than they would give wherever soft and stiff ones both take part. A cross-section is for direct capture by many phonons alone, into one final structure, and is the coefficient over √(3kT/m), with the density-of-states mass. It leaves out capture through excited or hydrogen-like states, other vibrations, Auger capture and light, so a real one can be far larger. The carrier is taken to be in its band, though many oxides trap holes by themselves. A host's atom between the sites, with an empty site beside it, has sometimes just swung aside by about 1 Å, with its bonds whole. A small v is a vacancy.", "notes_with_values_in_HSE06_unless_they_name_another_method": ["Some of these results are doubtful; see the notes after them."], "band_gap_eV": {"HSE06": 3.14, "DD-r²SCAN": 3.5, "HISS": 3.68, "r²SCAN": 2.61}, "level_above_valence_band_eV": {"HSE06": 1.29, "DD-r²SCAN": 1.38, "HISS": 1.56, "r²SCAN": 0.91}, "distance_between_the_minima_u½Å": {"HSE06": 1.23, "DD-r²SCAN": 1.28, "HISS": 1.26, "r²SCAN": 1.25}, "longest_move_of_an_atom_Å": {"HSE06": 0.12, "DD-r²SCAN": 0.12, "HISS": 0.12, "r²SCAN": 0.11}, "part_of_each_relaxation_energy_from_ions_beyond_the_cell_eV": 0.09, "states": [{"charge": 3, "net_spin_μB": 0, "structure_in_HSE06": "One Ir lies between the sites, with 6 C at 2.16 to 2.20 Å and 6 Si at 2.19 to 2.69 Å. Only an atom's twelve nearest neighbours are counted, and others may be as near as the last.", "relaxation_energy_eV": {"HSE06": 0.52, "DD-r²SCAN": 0.55, "HISS": 0.6, "r²SCAN": 0.48}, "phonon_energy_meV": {"HSE06": 50, "DD-r²SCAN": 50, "HISS": 53, "r²SCAN": 47}, "Huang_Rhys_factor": {"HSE06": 9.2, "DD-r²SCAN": 9.9, "HISS": 10.0, "r²SCAN": 9.0}}, {"charge": 2, "net_spin_μB": 1, "structure_in_HSE06": "One Ir lies between the sites, with 6 C at 2.17 to 2.36 Å and 6 Si at 2.18 to 2.67 Å. Only an atom's twelve nearest neighbours are counted, and others may be as near as the last.", "relaxation_energy_eV": {"HSE06": 0.35, "DD-r²SCAN": 0.4, "HISS": 0.45, "r²SCAN": 0.32}, "phonon_energy_meV": {"HSE06": 41, "DD-r²SCAN": 41, "HISS": 45, "r²SCAN": 38}, "Huang_Rhys_factor": {"HSE06": 7.2, "DD-r²SCAN": 8.3, "HISS": 8.7, "r²SCAN": 6.8}}], "electron_capture": {"reaction": "Ir_i(+3) + e⁻ → Ir_i(+2)", "centre": "attractive", "energy_released_eV": {"HSE06": 1.85, "DD-r²SCAN": 2.12, "HISS": 2.12, "r²SCAN": 1.7}, "barrier_rests_on_an_extended_curve_in": "HSE06, HISS and r²SCAN", "barrier_on_the_curves_eV": {"DD-r²SCAN": "not found, as too few points count"}, "Marcus's_barrier_eV": {"HSE06": 1.15, "DD-r²SCAN": 1.43, "HISS": 1.22, "r²SCAN": 1.06}, "emitted_light_eV": {"HSE06": 1.5, "DD-r²SCAN": 1.72, "HISS": 1.67, "r²SCAN": 1.38}, "its_width_at_0_K_eV": {"DD-r²SCAN": 0.33, "HISS": 0.35}, "absorbed_light_that_frees_the_carrier_eV": {"HSE06": 2.36, "DD-r²SCAN": 2.67, "HISS": 2.71, "r²SCAN": 2.18}, "doubts_on_the_cross_section": "In HSE06 the capture releases over three times its relaxation energy, where one vibration gives far too little, and other routes usually take over. An attractive centre often captures much faster through its hydrogen-like states.", "direct_multiphonon_cross_section_at_300_K_cm²": {"HSE06": 5.3e-21, "HISS": 1e-22, "r²SCAN": 2.5e-20}, "its_range_among_the_hybrids_in_decades": 1.7, "in_HSE06": {"coupling_eV_per_u½Å": 0.12, "coupling_taken_at": "Ir_i(+2)", "Sommerfeld_factor_at_300_K": 28.0, "coefficient_at_300_K_cm³_per_s": 1e-13, "cross_section_cm²": {"150 K": 4.3e-21, "450 K": 1.3e-20}, "its_activation_energy_near_300_K_eV": 0.04}}, "hole_capture": {"reaction": "Ir_i(+2) + h⁺ → Ir_i(+3)", "centre": "repulsive", "energy_released_eV": {"HSE06": 1.29, "DD-r²SCAN": 1.38, "HISS": 1.56, "r²SCAN": 0.91}, "barrier_on_the_curves_eV": {"r²SCAN": 0.07}, "Marcus's_barrier_eV": {"HSE06": 0.43, "DD-r²SCAN": 0.43, "HISS": 0.52, "r²SCAN": 0.16}, "emitted_light_eV": {"HSE06": 0.78, "DD-r²SCAN": 0.83, "HISS": 0.97, "r²SCAN": 0.43}, "its_width_at_0_K_eV": {"HSE06": 0.43, "DD-r²SCAN": 0.44, "HISS": 0.47}, "absorbed_light_that_frees_the_carrier_eV": {"HSE06": 1.64, "DD-r²SCAN": 1.78, "HISS": 2.01, "r²SCAN": 1.23}, "doubts_on_the_cross_section": "A point charge overstates the repulsion of so heavy or weakly screened a carrier.", "direct_multiphonon_cross_section_at_300_K_cm²": {"HSE06": 1.2e-22, "DD-r²SCAN": 7.5e-23, "HISS": 2.3e-23, "r²SCAN": 1.6e-21}, "its_range_among_the_hybrids_in_decades": 0.7, "in_HSE06": {"coupling_eV_per_u½Å": 0.026, "coupling_taken_at": "Ir_i(+2)", "Sommerfeld_factor_at_300_K": 2.2e-05, "coefficient_at_300_K_cm³_per_s": 1.1e-15, "cross_section_cm²": {"150 K": 1.7e-24, "450 K": 1.4e-21}, "its_activation_energy_near_300_K_eV": 0.16}}, "agreement_between_methods": {"the_level_lies": {"in the gap's lower half": "HSE06, DD-r²SCAN, HISS and r²SCAN"}, "the_lower_barrier_on_the_curves_is": {"the hole's": "HSE06, HISS and r²SCAN"}, "the_electron's_capture_is": {"inverted": "HSE06, DD-r²SCAN, HISS and r²SCAN"}, "the_hole's_capture_is": {"inverted": "HSE06, DD-r²SCAN, HISS and r²SCAN"}, "range_of_λ_among_the_hybrids_as_percent_of_its_mean": 19}, "atoms_in_HSE06": {"orbital_that_takes_the_carrier": "By Löwdin's projections at x = 0.5 and one k-point, which can make like atoms differ, it has 34% on Ir1 (mostly d), 8% on C6 (mostly p), 6% on C1 (mostly p), 6% on Si3 (mostly p), 6% on Si1 (mostly p) and 5% on Si2 (mostly p), and 5% on the half of the atoms that is furthest from the defect.", "bonds_and_near_distances_that_change_most_Å_from_+3_to_+2": ["C6–Ir1 2.196 → 2.361", "C1–Si7 1.922 → 1.856", "Si5–Ir1 2.686 → 2.628", "Si4–Ir1 2.684 → 2.628", "C1–Ir1 2.164 → 2.218", "C6–Si6 1.937 → 1.884"], "columns": "atom | place at x = 0, in Å from the defect's middle | move to x = 1, in Å | moments at x = 0 and 1, in μB | Bader charges likewise", "nearest_atoms": ["Ir1 | 0.00 0.00 0.00 | 0.03 0.01 0.04 | 0.00 0.45 | -0.07 -0.28", "C1 | 1.53 0.89 1.24 | 0.08 0.05 0.05 | 0.00 0.06 | -2.55 -2.61", "C2 | 0.00 -1.78 1.24 | -0.01 -0.01 0.01 | 0.00 0.01 | -2.56 -2.58", "C3 | -1.54 0.89 1.24 | -0.01 0.00 0.01 | 0.00 0.01 | -2.56 -2.58", "Si1 | -1.78 1.02 -0.76 | 0.01 -0.07 -0.02 | 0.00 0.03 | 2.81 2.77", "Si2 | -0.01 -2.06 -0.76 | -0.06 0.04 -0.02 | 0.00 0.03 | 2.81 2.77", "C4 | 0.00 1.78 -1.29 | 0.00 0.00 0.00 | 0.00 0.01 | -2.46 -2.48", "C5 | 1.54 -0.89 -1.29 | 0.00 0.00 0.00 | 0.00 0.01 | -2.46 -2.48", "Si3 | 1.78 1.03 -0.76 | 0.00 0.00 0.02 | 0.00 0.03 | 2.80 2.77", "C6 | -1.54 -0.89 -1.29 | -0.08 -0.05 -0.07 | 0.00 0.10 | -2.46 -2.60", "Si4 | 1.61 -0.93 1.94 | 0.00 0.03 -0.01 | 0.00 0.01 | 2.86 2.84", "Si5 | 0.00 1.86 1.94 | 0.02 -0.01 -0.01 | 0.00 0.01 | 2.86 2.84", "Si6 | -1.53 -0.89 -3.22 | -0.03 -0.02 -0.02 | 0.00 0.03 | 2.86 2.88", "Si7 | 3.11 1.80 1.85 | 0.03 0.01 0.03 | 0.00 0.04 | 2.87 2.88"]}, "curves_in_HSE06": {"columns": "x | Q in u½Å | the cell's energy in eV above its own minimum, of Ir_i(+3) | of Ir_i(+2). Brackets mark a point that the curve leaves out, as one charge's electrons are changing their state there or before it, and a dash one that wasn't obtained.", "points": ["-2.18 | -2.69 | 2.628 | (3.280)", "-1.65 | -2.03 | 1.421 | (1.992)", "-1.11 | -1.37 | 0.617 | (1.095)", "-0.56 | -0.69 | 0.150 | (0.524)", "0.00 | 0.00 | 0.000 | (0.263)", "0.25 | 0.31 | 0.028 | 0.159", "0.50 | 0.62 | 0.110 | 0.072", "0.75 | 0.92 | 0.244 | 0.018", "1.00 | 1.23 | 0.426 | 0.000", "1.70 | 2.09 | 1.170 | 0.150", "2.38 | 2.93 | 2.191 | 0.611", "3.06 | 3.78 | 3.435 | 1.403", "3.79 | 4.67 | (4.850) | 2.591"]}, "host_crystal": {"primitive_cell_Å": ["3.0779 0.0000 0.0000", "-1.5390 2.6655 0.0000", "0.0000 0.0000 10.0772"], "supercell_matrix": [[0, 4, 0], [2, -1, -1], [-5, -2, 0]], "nearest_image_Å": 12.3, "means_over_directions_in_r²SCAN": {"optical_permittivity": 6.64, "static_permittivity": 10.0, "mean_longitudinal_optical_phonon_meV": 121}, "masses_of_one_band_and_valley_in_HSE06": {"electron": {"density_of_states": 0.35, "harmonic_mean": 0.34}, "hole": {"density_of_states": 1.6, "harmonic_mean": 0.68}}}, "notes_on_the_results": {"notes_with_values_in_HSE06_unless_they_name_another_method": ["Ir_i(+2) is never the lowest charge (a negative U), by at least 0.44 eV: +3 and +1 are equal at 0.85 eV from the valence band's edge.", "In HSE06 and r²SCAN the carrier changes its orbital on the defect between the minima. The curves keep to one orbital, so barriers beyond that change are less sure."]}, "run_times": ["HSE06 relaxation and search for lower electronic states in our DFT code, 3 runs (161 atoms): 21 to 25 s each on one H100.", "HSE06 in our DFT code: both charges' relaxations, the points of both curves, and the searches for lower electronic states (161 atoms): 221 s on one H100.", "HSE06 relaxation of the perfect supercell, and band edges in the primitive cell, in our DFT code (160 atoms): 12 s on one H200.", "HSE06 electron–phonon couplings with the band edges in our DFT code (161 atoms): 111 s on one H100.", "DD-r²SCAN in our DFT code: both charges' relaxations, the points of both curves, and the searches for lower electronic states (161 atoms): 375 s on one H100.", "DD-r²SCAN relaxation of the perfect supercell, and band edges in the primitive cell, in our DFT code (160 atoms): 17 s on one H200.", "HISS in our DFT code: both charges' relaxations, the points of both curves, and the searches for lower electronic states (161 atoms): 265 s on one H100.", "HISS relaxation of the perfect supercell, and band edges in the primitive cell, in our DFT code (160 atoms): 33 s on one H200.", "r²SCAN in our DFT code: both charges' relaxations, the points of both curves, and the searches for lower electronic states (161 atoms): 848 s on 32 vCPUs (AMD EPYC).", "r²SCAN relaxation of the perfect supercell, and band edges in the primitive cell, in our DFT code (160 atoms): 28 s on 32 vCPUs (AMD EPYC)."]}